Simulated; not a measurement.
{"fragment": "Ti(C2H4)Br3", "formula": "TiC2H4Br3", "face": "γ-TiAl(110)", "about": "Part of a network of reactions for the thermal atomic layer deposition of TiAl on itself. The slab was cut from the crystal at rev-vdW-DF2's lattice (a = 2.808, c = 4.064 Å), and is 8.4 Å thick, with its lowest 57% of atoms held and Al outermost. Its indices are those of the usual four-atom cell, whose a is √2 times that one. In rev-vdW-DF2 it had the lowest surface energy, by only 1 to 3%, of 8 endings of 5 low-index faces that aren't polar, each in its smallest cell, at chemical potentials midway between those of the film's equilibria with its two neighbouring solids. In rev-vdW-DF2's tests of this slab with Cl, CO and an adatom, a finer k-mesh than the energies' moved an energy of adsorption by up to 0.02 eV (1.3%), a wider cell (where the site was the same) by 0.02 eV (1.4%), and more held layers by 0.09 eV (6.0%), where the percentages are of those energies' mean size. The film is taken to be this form of the crystal, though it may grow in another, or be amorphous. The clean slab has no moment in rev-vdW-DF2, but r²SCAN+rVV10 has a magnetic state that is 5 meV an atom lower, which isn't used.", "method": "Plane-wave PAW DFT. rev-vdW-DF2 made the structures and vibrations, from starts that learned potentials proposed, and r²SCAN+rVV10, optB88-vdW and RPBE are single points on those structures. optB88-vdW is close kin to rev-vdW-DF2, so their agreement shows little, and RPBE has no dispersion, so it binds large fragments too weakly. A star marks what is adsorbed. Each fragment is alone in its cell on a clean face, where a film that grows is crowded and rough. Energies are electronic, with no zero-point energy unless they say so. The slab is Al48Ti36, with its lowest 48 atoms held, in a cell of 1.37 nm² by 25 Å, with a dipole correction. Its k-mesh is 2×2 shifted for structures and 3×3 for energies, which are extrapolated from a Gaussian smearing of 0.2 eV. Each energy had a search for lower electronic states. rev-vdW-DF2's also tested for a magnet, and the other methods have spin only where it found one. Free molecules and solids were relaxed in rev-vdW-DF2 too, in cells and meshes of their own, and each method has one cutoff for them and the slab. Atoms count as bonded within 1.22 times the sum of their covalent radii plus 0.1 Å, and hollows of different stacking aren't told apart. Wavenumbers are with the slab held still, so by the reduced mass the stretch of a bond to one of its atoms is too low, by up to about half where that atom is much the lighter.", "search": "The learned potential PET-MAD relaxed 112 starts, which were made by docking it at random sites. It then tried 96 changes to the lowest. Another learned potential relaxed 144 more starts. DFT relaxed 5 of the proposed structures.", "known_errors": ["Against 9 binding energies of H, O and small molecules on Ru, Rh and Ir, derived from measurements, the mean absolute error was 0.33 eV (29% of the mean size) in rev-vdW-DF2, 0.49 (43%) in r²SCAN+rVV10, 0.33 (29%) in optB88-vdW and 0.29 (25%) in RPBE. In rev-vdW-DF2, all of them were too strong. RPBE's error is mostly that of NH₃ and two alkanes, which it binds too weakly or not at all. In rev-vdW-DF2, 7 differences between them of over 0.2 eV (0.61 on average) were 25% off, and 100% had the right sign. So rev-vdW-DF2 missed our pass mark (0.2 eV and 25%, with differences under 50% off and 85% right in sign). Trends between faces are barely tested. No measured case had a halogen, a precursor or a large ligand, or was on Mo or a compound.", "In all 26 whole reactions that were checked against tabulated enthalpies (of metal halides, carbonyls and RuO₄), all four methods put the way from the gaseous precursor to the film too far uphill, by a mean 1.6 to 1.9 eV a molecule (47% to 57% of the mean size). Their spread doesn't show this error, and how it's shared among the steps is unknown.", "A random 75 early fragments were searched again, about three times as hard and from another seed. In rev-vdW-DF2 that found a state over 0.1 eV lower (3% of a mean formation energy) in 6 of them, by at most 0.8 eV. The larger ones among them had had about 50 to 65 starts on PET-MAD, where later ones have 112."], "first_starts_that_became_something_else_on_PET-MAD": {"Ti(C2H4)Br2* + Br*": 33}, "formation_energy_eV": {"reaction": "Ti(solid) + 3 HBr(g) + 2 CH4(g) → Ti(C2H4)Br3* + 3.5 H2(g)", "rev-vdW-DF2": -3.97, "r²SCAN+rVV10": -4.18, "optB88-vdW": -4.25, "RPBE": -2.26, "range": "1.99 eV, 54% of their mean size (0.28 eV without RPBE)", "signs": "agree"}, "in_rev-vdW-DF2": {"bonded": "Ti to 4 Al and 1 Ti; Br to 1 Al (×3); C to 1 Al (×2)", "bonds_to_the_slab_Å": {"Ti1–Al(s)": [2.71, 2.95, 2.95, 3.05], "Ti1–Ti(s)": [2.76], "Br2–Al(s)": [2.49], "Br3–Al(s)": [2.52], "Br4–Al(s)": [2.56], "C5–Al(s)": [2.05], "C8–Al(s)": [2.12]}, "own_bonds_Å": {"Ti1–Br2": 2.69, "Ti1–Br3": 2.6, "Ti1–Br4": 2.6, "Ti1–C8": 2.39, "C5–C8": 1.53}, "bader_charge_e": -2.24, "bader_charges_e": {"Ti1": 1.17, "Br2": -0.73, "Br3": -0.7, "Br4": -0.69, "C5": -0.62, "C8": -0.67}, "work_function_eV": {"clean": 4.29, "with_it": 4.55}, "d_band_centre_of_the_bonded_atoms_when_clean_eV": 1.13, "largest_move_of_a_slab_atom_Å": 0.17, "poses_and_their_eV_above_it_on_the_structures_mesh": [["Ti to 4 Al and 1 Ti; Br to 1 Al (×3); C to 1 Al (×2)", 0.0], ["Ti to 4 Al and 1 Ti; Br to 1 Al (×3); C to 1 Al", 0.35]], "structure_Å": "Ti1 0.00 0.00 1.55; Br2 -1.74 -1.76 2.61; Br3 1.78 -1.59 2.58; Br4 -1.69 1.71 2.52; C5 1.58 3.15 1.99; H6 0.56 3.50 2.23; H7 2.28 3.63 2.69; C8 1.67 1.62 2.10; H9 1.08 1.25 2.98; H10 2.70 1.30 2.35; Ti(s) -0.17 -0.20 -1.19; Al(s) 1.97 -1.63 0.07; Al(s) -2.20 -1.61 0.17; Al(s) 1.96 1.14 0.06; Al(s) -2.24 1.22 0.07; Al(s) 1.94 4.02 0.17"}, "run_times": ["a search for a fragment's poses with the learned potential PET-MAD (94 atoms): 689 s on 16 vCPUs (Intel Xeon).", "relaxations with a learned potential, and not DFT (94 atoms): 18 s on one shared H100.", "rev-vdW-DF2 relaxation of a slab, 6 runs (84 to 94 atoms): 24 to 323 s each on 16 vCPUs (AMD EPYC, Intel Xeon).", "rev-vdW-DF2 single point on a slab, with a search for lower electronic states, 3 runs (84 to 94 atoms): 22 to 490 s each on 16 vCPUs (AMD EPYC, Intel Xeon).", "r²SCAN+rVV10 single point on a slab, with a search for lower electronic states, 2 runs (84 to 94 atoms): 85 to 150 s each on 16 vCPUs (AMD EPYC).", "optB88-vdW single point on a slab, with a search for lower electronic states, 2 runs (84 to 94 atoms): 35 to 64 s each on 16 vCPUs (AMD EPYC).", "RPBE single point on a slab, with a search for lower electronic states, 2 runs (84 to 94 atoms): 26 to 81 s each on 16 vCPUs (AMD EPYC, Intel Xeon).", "rev-vdW-DF2 force constants of an adsorbate by finite differences in the DFT code, 2 runs (94 atoms): 834 to 1,167 s each on 16 vCPUs (AMD EPYC, Intel Xeon)."]}